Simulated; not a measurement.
{"formula": "GeS", "space_group": "Pnma", "property": "band gap under pressure", "method": {"name": "r²SCAN+rVV10, from cells of slightly less and more volume with the shape and atoms relaxed, at 0 K", "program": "dft", "known_error": "In our tests of r²SCAN on nine mostly stiff crystals without moments, the gap's dE/d ln V was on average 1.0 eV from the measured one and its dE/dP 7 meV per GPa, though a soft crystal's error per GPa can be many times that."}, "notes": ["Its molecules, chains or layers are only weakly bound to one another, so the modulus, and any slope per GPa, is rough.", "The remaining notes are on the crystal's structure and ground state.", "The gap in r²SCAN+rVV10 is typically 20 to 30% too narrow, by our tests."], "caution": "Some of these results are doubtful; see the notes after them.", "values": {"gap_slope_with_pressure_meV_per_GPa": -37.2, "gap_slope_with_log_volume_eV": 0.97, "least_direct_gap_slope_with_log_volume_eV": 0.97, "hydrostatic_bulk_modulus_GPa": 26.1}, "measured": ["Measured: bulk modulus 40.7 GPa (alpha-SnS type)."], "structure": {"cell": {"a": 10.574, "b": 3.604, "c": 4.424}, "sites": [["Ge", "4c", 0.1244, 0.25, 0.1302], ["S", "4c", 0.3476, 0.25, 0.9902]], "relaxed_in": "r²SCAN+rVV10", "starting_structure": "a measured one from the Crystallography Open Database"}, "ground_state": {"method": "r²SCAN+rVV10", "program": "dft", "energy_above_hull_meV_per_atom": 20, "band_gap_eV": 1.29, "magnetic_order": "none"}, "notes_on_the_results": {"notes": ["With 2% less and more volume (steps of 0.02 in ln V), and the shape and atoms relaxed, the pressure changes by +0.57 and −0.48 GPa, which is a bulk modulus of 26.1 GPa. Each 1% of volume changes a by 0.47%, b by −0.03% and c by 0.56%.", "The r²SCAN+rVV10 gap changes by −16 meV when squeezed and by +23 meV when stretched, so dE/d ln V is 0.97 eV and dE/dP is −37.2 meV per GPa.", "The gap stays direct, so the least direct gap has nearly the same slope.", "A slope of under 1 eV in the volume is within the method's error, so even its sign is unsure."]}, "run_times": {"this_property": ["r²SCAN+rVV10 relaxation in a fixed cell, 6 runs (8 atoms, 240 k-points): from 5 s (1 step) to 22 s (5 steps) on 16 vCPUs (AMD EPYC), summing to 79 s.", "r²SCAN+rVV10 single point with band energies, 3 runs (8 atoms, 60 k-points, bands at 47 k-points): 8 to 17 s each on 4 vCPUs, summing to 41 s.", "Together these used 24 vCPU-minutes."]}}